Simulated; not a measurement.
{"formula": "Ca2MnSbO6", "space_group": "P-1", "property": "magnetic ground state among collinear orders", "method": {"name": "r²SCAN+U (U = 1.7 eV on Mn)", "program": "dft", "known_error": "On oxides and halides with a U in our tests, it told rightly whether a magnet has a net moment or is an antiferromagnet in 158 of 184, missed measured ordered moments by 0.3 μB on average, and gave an order to 10 of 11 that really have none. Its competing phases and elements may have used one too. Put on one zero, their energies agreed within 0.13 meV per atom in nine of ten, but about one magnetic run in fifty ended in another state."}, "notes": ["The moments are spins alone, and a site's is that within a sphere whose radius is about 0.4 of its atom's shortest bond.", "A label such as Mn1 counts that element's sites, in the structure's order.", "The values with spin–orbit coupling rest on a further run, with no atom moved and the spins started along c. All the others leave it out.", "In our tests on oxides, the gap in r²SCAN with a U missed measured ones by 0.5 eV on average, and was about as often too wide as too narrow.", "With a U, an order of the d orbitals can distort a crystal far more than it really does."], "caution": "Some of these results are doubtful; see the notes after them.", "structure": {"cell": {"a": 5.502, "b": 5.645, "c": 7.571, "alpha": 89.55, "beta": 89.61, "gamma": 85.87}, "sites": [["Ca", "2i", 0.0019, 0.5518, 0.2499], ["Ca", "2i", 0.484, 0.0515, 0.2489], ["Mn", "1a", 0, 0, 0], ["Mn", "1h", 0.5, 0.5, 0.5], ["Sb", "1b", 0, 0, 0.5], ["Sb", "1e", 0.5, 0.5, 0], ["O", "2i", 0.0932, 0.0289, 0.7539], ["O", "2i", 0.1835, 0.2775, 0.451], ["O", "2i", 0.2188, 0.3148, 0.0437], ["O", "2i", 0.2967, 0.8024, 0.0467], ["O", "2i", 0.3032, 0.7926, 0.4496], ["O", "2i", 0.4086, 0.5342, 0.7453]], "relaxed_in": "r²SCAN+U (U = 1.7 eV on Mn)", "starting_structure": "a calculated one from the Alexandria database"}, "values": {"magnetic_order": "ferromagnetic", "kind_of_order_is_decided_in_this_method": false, "net_moment_μB_per_formula_unit": 4.0, "magnetisation_T": 0.4, "site_moments_μB": {"Mn1": 3.36, "Mn2": 3.35, "O3": 0.03, "O2": 0.03}, "with_spin_orbit": {"sizes_of_spin_moments_μB": {"Mn": 3.35}, "net_spin_moment_μB_per_formula_unit": 4.0}, "without_it_on_the_same_k_points": {"sizes_of_spin_moments_μB": {"Mn": 3.35}, "net_spin_moment_μB_per_formula_unit": 4.0}, "list_of_orders_from_another_structure_or_filling": [{"order": "spins opposed in half of the Mn–Mn pairs at 5.43 Å, 2/3 at 5.48 Å and all at 5.65 Å", "energy_meV_per_magnetic_atom": -10.0}, {"order": "spins opposed in half of the Mn–Mn pairs at 5.43 Å, 1/3 at 5.48 Å and all at 5.65 Å", "energy_meV_per_magnetic_atom": -4.6}, {"order": "spins opposed in none of the Mn–Mn pairs at 5.43 Å, all at 5.48 Å and none at 5.65 Å", "energy_meV_per_magnetic_atom": -3.5}, {"order": "spins opposed in half of the Mn–Mn pairs at 5.43 Å, 2/3 at 5.48 Å and none at 5.65 Å", "energy_meV_per_magnetic_atom": -1.4}, {"order": "spins opposed in all of the Mn–Mn pairs at 5.43 Å, 1/3 at 5.48 Å and none at 5.65 Å", "energy_meV_per_magnetic_atom": -0.1}, {"order": "parallel spins", "energy_meV_per_magnetic_atom": 0}]}, "ground_state": {"method": "r²SCAN+U", "program": "dft", "energy_above_hull_meV_per_atom": 1}, "notes_on_the_results": {"notes": ["By their coarse meshes of k-points, the list's energies can be several meV off.", "The runs in the list of orders had another structure, spin state or filling of the orbitals than the ground state, so their energies don't measure the coupling of its spins.", "The crystal's relaxation began in space group P2_1/c with 20 atoms in the primitive cell, and didn't keep that symmetry.", "The magnetic order is undecided, since an order that lay near or below parallel spins in rougher runs has no final run on this structure. The values are for the lowest that has one.", "This is the lowest state found from eight collinear starts. The list's distances and energies, per Mn, are from rougher runs with fewer k-points, on the structure to which parallel spins first relaxed. With the two compared states relaxed and with the full k-points, the best other state (spins opposed in all of the pairs at 5.43 Å, 2/3 at 5.48 Å and none at 5.65 Å) lies 1.0 meV per Mn higher. The gap depends on the magnetic order: on the k-points of the final runs in r²SCAN+U, an order with opposed spins at +1.0 meV per Mn has a gap about 0.5 eV wider than the given order's. The list leaves out further states, from +2.8 up.", "Parallel spins gain 87 meV per Mn by a distortion that changes the crystal's symmetry, to which an opposed order led.", "Another order, which lay 4.6 meV per Mn below parallel spins in the rougher runs, has no final run on this state's structure. So their lead may be smaller.", "The electrons with a U may settle in several states, and this is the lowest that a search found in this cell. The orbitals with a U have less symmetry than the starting structure, and the atoms were free to follow."]}}